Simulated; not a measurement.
{"formula": "Sr3ScIn4", "space_group": "P4/mmm", "property": "plasma frequency and Fermi velocity", "method": {"name": "r²SCAN", "program": "The DFT code and BoltzTraP2 26.3.1", "known_error": "In our tests on 28 metals, its plasma frequencies missed the measured ones by 13% in the median and were mostly too high, most of all in the magnets Fe and FeSn, at 1.7 and 2.6 times the measured."}, "notes": ["BoltzTraP2 interpolated the bands from 225 irreducible k-points. The sums over the Fermi surface are at 300 K, without spin–orbit coupling. The plasma frequency is Drude's, unscreened. All electrons are taken to have one mean free path λ, which isn't calculated. Correlations that make electrons heavier are left out."], "structure": {"cell": {"a": 3.831, "c": 16.453}, "sites": [["Sr", "1a", 0, 0, 0], ["Sr", "2g", 0, 0, 0.2675], ["Sc", "1b", 0, 0, 0.5], ["In", "2h", 0.5, 0.5, 0.1346], ["In", "2h", 0.5, 0.5, 0.4044]], "relaxed_in": "r²SCAN", "starting_structure": "a calculated one from the Alexandria database"}, "values": {"plasma_frequency_eV": 4.13, "rms_fermi_velocity_1e5_m_per_s": 5.83, "resistivity_times_mean_free_path_1e-16_ohm_m2": 18.7, "lowest_plasma_frequency_eV": 3.31, "highest_plasma_frequency_eV": 4.48, "resistivity_times_mean_free_path_along_best_axis_1e-16_ohm_m2": 16.4, "resistivity_times_mean_free_path_along_worst_axis_1e-16_ohm_m2": 25.9}, "ground_state": {"method": "r²SCAN", "program": "dft", "energy_above_hull_meV_per_atom": 45, "magnetic_order": "none"}, "notes_on_the_results": {"notes": ["The plasma frequency is 4.48 eV in the ab plane and 3.31 along c, with a root mean square of 4.13. On their own k-mesh, these sums have 0.58 states per eV and atom at the Fermi level.", "The resistivity times λ is 16.4 × 10⁻¹⁶ Ω m² in the ab plane and 25.9 along c, with a harmonic mean of 18.7."]}, "run_times": {"this_property": ["r²SCAN single point with band energies, 2 runs (8 atoms, 200 k-points): 16 s (bands at 44 k-points) and 24 s (bands at 98 k-points) on 4 vCPUs (AMD EPYC).", "r²SCAN single point with band energies, 3 runs (8 atoms, 200 k-points): from 16 s to 21 s (both of those: bands at 320 k-points) on 16 vCPUs (AMD EPYC), summing to 55 s.", "BoltzTraP2, band interpolation and Boltzmann transport, 3 runs (8 atoms, 9 bands): from 7 s (98 irreducible k-points) to 10 s (225 irreducible k-points) on 4 vCPUs (AMD EPYC), summing to 26 s.", "Together these used 19 vCPU-minutes."]}}